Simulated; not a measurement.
{"formula": "Zn2PdO4", "space_group": "P4_122", "property": "Bader charges", "method": {"name": "r²SCAN, with Bader's analysis of the density", "program": "our DFT code", "known_error": "In our tests on over 100 crystals, our DFT code's and VASP's mean charges of an element differed by 0.01 e in the median, and by about 0.3 e at most, in perchlorates, where our DFT code's match a calculation with all the electrons."}, "notes": ["Sites are numbered by element in the order of the structure's list, and are given only where an element's atoms differ by 0.05 e or more.", "A Bader charge is not an oxidation state: in a salt it's usually smaller, and in an alloy it also counts how the atoms share the space.", "Our own script averages the atoms' charges, and gives any maximum of the density on a bond between two like atoms of a non-metal or metalloid to those atoms.", "The remaining notes are on the crystal's structure and ground state.", "The gap of an oxide of Zn, Cd, In or tetravalent Sn in r²SCAN is often half the real one."], "structure": {"cell": {"a": 6.024, "c": 8.437}, "sites": [["Zn", "4a", 0, 0.2352, 0], ["Zn", "4c", 0.2516, 0.2516, 0.375], ["Pd", "4b", 0.5, 0.2481, 0], ["O", "8d", 0.0186, 0.2616, 0.7541], ["O", "8d", 0.2563, 0.4802, 0.9874]], "relaxed_in": "r²SCAN", "starting_structure": "a calculated one from the Alexandria database"}, "values": {"mean_charges_e": {"Zn": 1.36, "Pd": 1.49, "O": -1.05}, "charges_of_unlike_sites_e": {"O1": -1.1, "O2": -1.0}, "mean_basin_volumes_Å3": {"Zn": 9.7, "Pd": 10.8, "O": 11.6}}, "ground_state": {"method": "r²SCAN", "program": "our DFT code", "energy_above_hull_meV_per_atom": 0, "magnetic_order": "none"}, "run_times": {"this_property": ["Our DFT code, r²SCAN single point with Bader charges (28 atoms, 150 k-points): 76 s on 4 vCPUs (AMD EPYC)."]}}